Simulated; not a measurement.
{"material": "amorphous SiO₂/largely crystalline HfO₂ with an oxide layer of 75% Pr and 25% Gd", "family": "dipole layers between amorphous silica and largely crystalline hafnia", "design": {"dopant": "Pr", "codopant": "Gd", "share": 25}, "added_cations_1e14_per_cm2": {"Gd": 1.81, "Pr": 5.44}, "method": "Learned potentials made this structure. NEP89 quenched the two films, and PET-MAD relaxed them, and then, with every mass set to 25 u, melted the middle of the stack at 5000 K, held it at 3200 K for 4.5 ps, cooled it to 1400 K in 9 ps and then to 100 K, and relaxed it. r²SCAN in VASP at 420 eV (PAW, Γ point, dipole correction) then relaxed it for up to 12 steps, towards 0.12 eV/Å. Atoms tagged 0 stayed where the potentials put them, and those tagged 2 moved as one body. A threshold shift is the vacuum step of a blank, which is the same stack with a layer of HfO₂, less this stack's. The learned potential is poor for open 4f shells, so it melted Y in place of Gd, and only the DFT relaxation tells the two apart. There Gd is trivalent, with its 4f electrons held in the core, so their levels are left out of the gap. The learned potential is poor for open 4f shells, so it melted La in place of Pr, and only the DFT relaxation tells the two apart. There Pr is trivalent, with its 4f electrons held in the core, so their levels are left out of the gap. Our DFT code has no PAW file of Eu, Gd or Yb with 4f in the core, so VASP calculated these cells. The undoped ones are our DFT code's.", "check_against_measurements": "This method missed its check: for six elements, differences between mean shifts were 0.32 V off, where 0.25 was allowed and predicting no change gives 0.44. That supports a large change's direction, and not its size. The other quantities are unchecked. Measured with Gd alone, in other stacks: about −0.35 V from a cap of unknown dose, though +0.11 V without the gate's silicon overlayer (Caraveo-Frescas et al., Applied Physics Letters, 2012). No measured shift was compared for Pr.", "limits": "There is no silicon channel, gate metal or fixed charge, and the layer was put at the interface by hand. The potentials have no explicit long-range electrostatics. PET-MAD's energies favour large dipoles more than r²SCAN's do, so it probably exaggerates differences between layers. The slab's free faces can set its gap. The melt's height is fixed by an assumed volume for each oxide, which the added thickness mostly repeats.", "note": "This is one small glass. Its step scatters from glass to glass by 0.6 to 1.2 V, depending on the layer, so only the mean of many is a prediction. A state's shares are of its weight inside VASP's PAW spheres, and another division would give other shares.", "caution": "Some of these results are doubtful; see the notes after them.", "zero_of_the_shifts": "The blank only adds HfO₂ to HfO₂, which should shift nothing, yet its vacuum step lies 0.26 ± 0.05 V from that of the stack with no layer, for an unknown cause. So the zero of these shifts is unsure by about that much, and those from the blank were mostly more negative than the measured ones.", "threshold_shift_of_all_cells_V": {"mean": -0.551, "standard_error": 0.065, "cells": 128, "mean_from_the_stack_with_no_layer": -0.287}, "r2SCAN": {"vacuum_step_hafnia_less_silica_eV": -1.318, "slab_gap_eV": 4.2, "highest_filled_state_shares": {"Si": 0.0, "O": 0.95, "Hf": 0.0, "Pr": 0.04, "Gd": 0.0}, "lowest_empty_state_shares": {"Si": 0.0, "O": 0.16, "Hf": 0.84, "Pr": 0.0, "Gd": 0.0}, "threshold_shift_V": -1.084, "largest_force_left_eV_per_angstrom": 0.077, "dopants": {"Gd": {"effective_coordination_number": 4.21, "oxygen_bond_angstrom": 2.203, "share_of_its_oxygens_on_Si": 0.86, "share_of_its_oxygens_on_Hf": 0.0}, "Pr": {"effective_coordination_number": 5.54, "oxygen_bond_angstrom": 2.426, "share_of_its_oxygens_on_Si": 0.67, "share_of_its_oxygens_on_Hf": 0.42}}, "Si_O_Si_bridges": 38, "oxygens_on_one_Si": 20, "O_O_bonds": 0}, "structure_from_the_learned_potentials": {"cell_angstrom": [10.5, 10.5, 29.0], "elements": "Si O O O O O Si Si Si O O Si O O O O Si O Si O O Si Si O O O Si O O Si O O Si Si O Si O Si O O Si Si Si O O O O O Si O O O O O O O O O Si O O O Si O Si O Si O O O Si O Hf Hf Hf O O O O O O O O O O O O Hf Hf Hf O O Hf Hf Hf O Hf Hf O Hf Hf O O O O O Hf O O O Hf Hf O Hf O O O Hf O Hf O O O O O O O O Hf O O O O O O Hf Hf Hf O Hf O O O O Pr O O Pr Pr Gd O Pr O Gd O O Pr O O O Pr O O O", "tags": "11100010111010010101100000010100011110001100100101010010101101101001010122221122211221111112112221212121112211112111221221111222221221212221112211111111111111111111", "positions_angstrom": [[9.147, 6.395, 10.988], [8.984, 5.368, 9.72], [4.986, 9.639, 10.091], [1.648, 9.165, 5.444], [3.771, 7.743, 5.066], [7.476, 1.032, 5.707], [0.724, 5.201, 16.461], [8.667, 5.42, 8.12], [3.332, 0.016, 14.825], [10.136, 1.516, 13.081], [6.203, 3.723, 10.889], [5.131, 8.196, 5.853], [9.654, 7.907, 10.505], [7.151, 5.95, 8.0], [3.136, 3.356, 7.009], [3.968, 8.227, 12.224], [9.757, 3.975, 6.098], [7.596, 7.136, 11.324], [4.71, 3.02, 6.981], [3.877, 2.436, 10.654], [2.131, 4.151, 9.258], [0.182, 9.459, 6.06], [2.316, 7.725, 5.762], [6.136, 0.165, 7.729], [9.752, 8.157, 5.722], [8.655, 4.036, 7.286], [6.038, 0.501, 6.169], [2.433, 9.824, 10.763], [9.465, 2.635, 5.292], [2.754, 3.65, 10.701], [4.958, 1.707, 6.043], [1.26, 6.576, 5.343], [10.224, 6.617, 5.908], [3.679, 8.89, 10.718], [6.994, 1.765, 13.784], [5.426, 2.589, 10.092], [2.766, 3.582, 14.615], [5.891, 5.716, 7.011], [1.317, 1.88, 8.311], [0.708, 3.971, 6.815], [6.234, 10.308, 9.313], [8.474, 9.979, 16.255], [0.189, 0.71, 8.47], [9.818, 6.382, 7.479], [6.197, 6.152, 16.457], [0.458, 9.828, 7.636], [9.933, 0.17, 5.344], [6.414, 1.231, 10.182], [9.016, 1.282, 6.06], [7.185, 10.097, 15.283], [6.062, 6.858, 5.837], [10.322, 0.616, 10.034], [9.345, 1.273, 7.681], [4.539, 5.926, 7.903], [3.609, 7.546, 9.758], [2.402, 7.455, 7.372], [4.292, 2.156, 18.27], [9.585, 5.311, 5.169], [6.309, 0.978, 14.994], [3.44, 8.859, 14.844], [4.741, 8.423, 7.424], [8.195, 9.74, 12.036], [3.222, 7.739, 13.638], [5.104, 2.772, 8.526], [8.238, 8.674, 10.863], [5.697, 9.625, 5.346], [1.774, 3.389, 7.88], [9.836, 5.734, 12.247], [5.662, 4.224, 6.411], [2.232, 0.463, 13.728], [3.788, 7.325, 8.179], [7.501, 9.32, 9.552], [4.412, 4.509, 23.494], [7.912, 9.761, 23.512], [6.162, 1.844, 22.398], [7.912, 0.729, 22.12], [2.656, 7.368, 20.267], [6.273, 9.95, 19.867], [6.164, 8.467, 23.882], [4.413, 3.256, 21.909], [7.916, 8.511, 21.927], [9.624, 9.889, 19.921], [7.927, 7.372, 18.328], [6.16, 5.656, 23.927], [6.159, 0.41, 23.934], [2.591, 0.429, 16.239], [4.46, 10.153, 18.183], [2.746, 6.136, 18.579], [4.479, 8.81, 19.781], [6.155, 6.108, 18.485], [6.166, 7.406, 20.228], [4.412, 0.728, 22.112], [9.553, 6.096, 18.662], [0.911, 3.385, 19.782], [4.412, 9.763, 23.509], [0.912, 0.73, 22.113], [0.912, 4.51, 23.5], [7.89, 3.506, 19.796], [4.414, 8.508, 21.926], [6.073, 1.002, 18.385], [7.91, 4.508, 23.498], [0.958, 7.343, 18.362], [2.662, 0.413, 23.93], [6.499, 5.271, 13.882], [7.938, 4.877, 18.248], [2.607, 2.085, 20.206], [2.664, 7.099, 22.407], [9.658, 3.217, 23.873], [9.669, 7.373, 20.271], [0.275, 4.252, 15.263], [4.371, 3.499, 19.765], [0.935, 8.752, 19.835], [9.665, 8.469, 23.883], [7.892, 8.759, 19.79], [9.779, 2.08, 20.244], [2.674, 9.89, 19.96], [7.913, 5.984, 22.114], [9.661, 1.847, 22.402], [4.357, 4.861, 18.073], [9.664, 7.1, 22.408], [2.664, 5.657, 23.927], [7.957, 10.021, 17.846], [0.921, 9.96, 18.114], [1.625, 7.49, 13.729], [0.925, 2.04, 18.179], [2.663, 3.217, 23.865], [0.907, 3.257, 21.916], [9.663, 0.412, 23.934], [2.662, 1.846, 22.396], [7.912, 3.257, 21.912], [9.242, 8.644, 15.784], [9.662, 5.657, 23.928], [0.914, 5.982, 22.113], [3.924, 6.303, 13.899], [0.912, 8.507, 21.926], [9.713, 0.866, 18.515], [0.912, 9.764, 23.508], [6.163, 7.099, 22.406], [6.161, 3.215, 23.867], [2.705, 0.757, 18.422], [2.597, 4.642, 19.937], [6.079, 2.134, 20.173], [4.413, 5.982, 22.109], [2.662, 8.469, 23.88], [4.592, 4.563, 15.451], [0.776, 4.702, 18.033], [6.186, 1.702, 16.43], [1.539, 5.065, 13.176], [1.043, 8.403, 16.136], [1.273, 0.88, 11.667], [2.148, 6.03, 16.395], [0.817, 1.955, 15.05], [9.976, 6.271, 16.533], [8.225, 1.36, 12.114], [9.705, 4.605, 20.043], [9.581, 0.695, 16.344], [5.545, 5.726, 11.916], [4.795, 0.574, 14.533], [3.334, 4.939, 11.473], [1.555, 3.073, 11.611], [7.882, 6.506, 15.141], [4.362, 7.379, 18.347], [7.986, 2.015, 18.461], [6.107, 4.632, 19.946]]}, "structure_after_r2SCAN": {"cell_angstrom": [10.5, 10.5, 29.0], "elements": "Si O O O O O Si Si Si O O Si O O O O Si O Si O O Si Si O O O Si O O Si O O Si Si O Si O Si O O Si Si Si O O O O O Si O O O O O O O O O Si O O O Si O Si O Si O O O Si O Hf Hf Hf O O O O O O O O O O O O Hf Hf Hf O O Hf Hf Hf O Hf Hf O Hf Hf O O O O O Hf O O O Hf Hf O Hf O O O Hf O Hf O O O O O O O O Hf O O O O O O Hf Hf Hf O Hf O O O O Pr O O Pr Pr Gd O Pr O Gd O O Pr O O O Pr O O O", "tags": "11100010111010010101100000010100011110001100100101010010101101101001010122221122211221111112112221212121112211112111221221111222221221212221112211111111111111111111", "positions_angstrom": [[9.155, 6.428, 10.968], [9.007, 5.366, 9.726], [5.07, 9.641, 10.049], [1.648, 9.165, 5.444], [3.771, 7.743, 5.066], [7.476, 1.032, 5.707], [0.749, 5.281, 16.049], [8.667, 5.42, 8.12], [3.459, 0.074, 14.553], [10.307, 1.52, 12.907], [6.168, 3.857, 10.741], [5.131, 8.196, 5.853], [9.704, 7.9, 10.425], [7.151, 5.95, 8.0], [3.136, 3.356, 7.009], [4.051, 8.385, 12.141], [9.757, 3.975, 6.098], [7.618, 7.208, 11.261], [4.71, 3.02, 6.981], [3.854, 2.478, 10.64], [2.131, 4.21, 9.207], [0.182, 9.459, 6.06], [2.316, 7.725, 5.762], [6.136, 0.165, 7.729], [9.752, 8.157, 5.722], [8.655, 4.036, 7.286], [6.038, 0.501, 6.169], [2.458, 9.843, 10.499], [9.465, 2.635, 5.292], [2.779, 3.749, 10.638], [4.958, 1.707, 6.043], [1.26, 6.576, 5.343], [10.224, 6.617, 5.908], [3.726, 8.947, 10.625], [7.039, 1.96, 13.357], [5.426, 2.632, 10.082], [2.888, 3.622, 14.375], [5.891, 5.716, 7.011], [1.317, 1.88, 8.311], [0.708, 3.971, 6.815], [6.287, 10.358, 9.3], [8.537, 10.033, 15.774], [0.189, 0.71, 8.47], [9.818, 6.382, 7.479], [6.425, 6.171, 15.985], [0.458, 9.828, 7.636], [9.933, 0.17, 5.344], [6.422, 1.285, 10.159], [9.016, 1.282, 6.06], [7.231, 10.322, 14.89], [6.062, 6.858, 5.837], [10.283, 0.653, 10.027], [9.345, 1.273, 7.681], [4.539, 5.926, 7.903], [3.676, 7.539, 9.761], [2.402, 7.455, 7.372], [4.393, 2.266, 17.831], [9.585, 5.311, 5.169], [6.357, 1.166, 14.553], [3.546, 8.922, 14.737], [4.741, 8.423, 7.424], [8.313, 9.758, 11.987], [3.339, 7.816, 13.52], [5.104, 2.772, 8.526], [8.323, 8.724, 10.797], [5.697, 9.625, 5.346], [1.774, 3.389, 7.88], [9.744, 5.863, 12.333], [5.662, 4.224, 6.411], [2.303, 0.4, 13.478], [3.788, 7.325, 8.179], [7.591, 9.405, 9.503], [4.506, 4.637, 22.964], [8.006, 9.89, 22.982], [6.256, 1.973, 21.868], [8.006, 0.858, 21.59], [2.771, 7.474, 19.74], [6.372, 10.073, 19.358], [6.258, 8.596, 23.352], [4.507, 3.384, 21.38], [8.01, 8.639, 21.397], [9.722, 9.996, 19.425], [8.035, 7.457, 17.882], [6.254, 5.785, 23.397], [6.253, 0.539, 23.404], [2.775, 0.676, 15.904], [4.561, 10.276, 17.716], [2.874, 6.261, 18.041], [4.589, 8.911, 19.267], [6.287, 6.216, 17.958], [6.258, 7.536, 19.726], [4.506, 0.857, 21.582], [9.635, 6.193, 18.228], [0.989, 3.498, 19.276], [4.506, 9.892, 22.979], [1.006, 0.858, 21.583], [1.006, 4.639, 22.97], [7.998, 3.594, 19.281], [4.508, 8.637, 21.396], [6.151, 1.13, 17.915], [8.005, 4.637, 22.968], [1.042, 7.429, 17.887], [2.756, 0.542, 23.4], [6.542, 5.174, 13.497], [8.071, 4.955, 17.78], [2.678, 2.213, 19.713], [2.758, 7.227, 21.877], [9.753, 3.345, 23.343], [9.775, 7.5, 19.782], [0.295, 4.3, 14.879], [4.473, 3.646, 19.259], [1.042, 8.853, 19.328], [9.759, 8.598, 23.353], [7.983, 8.876, 19.288], [9.862, 2.194, 19.719], [2.783, 9.985, 19.49], [8.007, 6.113, 21.584], [9.755, 1.976, 21.872], [4.477, 4.97, 17.551], [9.758, 7.228, 21.878], [2.758, 5.786, 23.397], [8.064, 10.084, 17.372], [1.039, 10.061, 17.645], [1.727, 7.616, 13.518], [1.006, 2.138, 17.668], [2.757, 3.346, 23.335], [1.002, 3.385, 21.386], [9.757, 0.541, 23.404], [2.756, 1.974, 21.866], [8.006, 3.386, 21.382], [9.184, 8.66, 15.234], [9.756, 5.786, 23.398], [1.008, 6.11, 21.584], [4.015, 6.358, 13.691], [1.006, 8.636, 21.396], [9.808, 0.941, 18.021], [1.006, 9.892, 22.978], [6.257, 7.228, 21.876], [6.255, 3.344, 23.337], [2.807, 0.874, 18.001], [2.689, 4.754, 19.37], [6.191, 2.252, 19.672], [4.508, 6.11, 21.579], [2.756, 8.598, 23.35], [4.926, 4.433, 15.107], [0.773, 4.778, 17.592], [6.162, 1.98, 15.944], [1.746, 5.183, 13.086], [0.966, 8.471, 15.685], [1.463, 1.005, 11.488], [2.155, 6.116, 15.94], [1.015, 2.048, 14.813], [10.031, 6.382, 16.082], [8.469, 1.401, 11.845], [9.792, 4.716, 19.609], [9.74, 0.657, 15.874], [5.538, 5.865, 11.659], [4.881, 0.632, 14.102], [3.391, 5.053, 11.324], [1.557, 3.256, 11.558], [8.13, 6.423, 14.526], [4.487, 7.482, 17.833], [8.075, 2.087, 17.942], [6.213, 4.736, 19.416]]}, "notes_on_the_results": {"known_limit": "Where our DFT code holds a lanthanide's 4f shell in the core, it uses pslibrary's PAW files with an added f projector. That projector was set by agreement with VASP, so a repeat in VASP isn't wholly independent. "}, "run_times": ["melt and quench of 2 cells with the learned potential PET-MAD, 64 runs (164 atoms): 1,934 to 5,823 s each on 4 vCPUs (AMD EPYC, Intel Xeon).", "r²SCAN relaxation in VASP, 128 runs (164 atoms): 898 to 4,539 s each on 16 vCPUs (AMD EPYC, Intel Xeon).", "HSE06 single point in VASP, 4 runs (164 atoms): 1,324 to 2,390 s each on 16 vCPUs (AMD EPYC, Intel Xeon)."]}